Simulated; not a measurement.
{"series": "A free film of a compound in the phase polar orthorhombic (Pca2₁) with (011) faces, 6 layers of cations thick, at its crystal's own lattice, with 1 × (F⁻ added on the polarisation's positive face and O replaced by F on its negative one) in the cell", "what_changes": "the compound", "about": "These values are gathered from the members' own records, and the series may have further members that aren't given here. A pair of members is compared in the methods that have both. The methods disagree on it if two put it in opposite orders, each by more than any stated margin, and it's otherwise too close to tell if one is within that margin. Signs are counted likewise. A percentage is null where the mean size is within the margin. Agreement between methods doesn't show that they're right.", "quantities": [{"quantity": "the mean surface energy of its two faces, against free HF and H2O at 0 K, in J/m²", "methods_and_checks": ["Single points, in VASP unless another code is named, on r²SCAN+rVV10 structures that the learned potential PET-MAD searched, at 0 K with static nuclei. One-shot HSE06 is HSE06's energy and levels on r²SCAN+rVV10's orbitals, without self-consistency. It hasn't been checked against measurements. A search with twice the effort, from another seed, found a lower form, by over 0.02 J/m², in 3 of 34 films with an ending or moved ions that keep their phase. The largest gain was 0.09 J/m², or 8% of their mean surface energy. The records give the forms so found, but a film with no such start may have missed as much."], "members": [{"member": "HfO2", "note": "The bare film that its change counts from is only metastable, 0.52 J/m² over one that has left the phase, in r²SCAN+rVV10.", "r²SCAN+rVV10": 1.267, "r²SCAN": 1.021, "PBEsol": 0.958, "LDA": 1.142, "one-shot HSE06": 0.915, "HSE06": 0.91}, {"member": "ZrO2", "note": "The bare film that its change counts from is only metastable, 0.50 J/m² over one that has left the phase, in r²SCAN+rVV10.", "r²SCAN+rVV10": 1.124, "r²SCAN": 0.899, "PBEsol": 0.85, "LDA": 1.034, "one-shot HSE06": 0.822, "HSE06": 0.819}, {"member": "Hf0.5Zr0.5O2", "note": "The bare film that its change counts from lies on another cut of the crystal, so that change includes rearranging the film from one cut to the other. The bare film that its change counts from is only metastable, 0.51 J/m² over one that has left the phase, in r²SCAN+rVV10.", "r²SCAN+rVV10": 1.186, "r²SCAN": 0.951, "PBEsol": 0.897, "LDA": 1.081, "one-shot HSE06": 0.861, "HSE06": 0.858}], "agreement": {"margin": 0.02, "all methods": {"on_each_member's_sign": {"agree": 3, "disagree": 0}, "on_each_pair's_order": {"agree": 3, "disagree": 0}}, "r²SCAN against r²SCAN+rVV10": {"on_each_member's_sign": {"agree": 3, "disagree": 0}, "on_each_pair's_order": {"agree": 3, "disagree": 0}, "mean_difference": -0.235, "mean_absolute_difference_as_percent_of_the_mean_size": 19.7, "mean_absolute_difference_in_changes_between_members_as_percent_of_their_mean_size": 14.7}, "PBEsol against r²SCAN+rVV10": {"on_each_member's_sign": {"agree": 3, "disagree": 0}, "on_each_pair's_order": {"agree": 3, "disagree": 0}, "mean_difference": -0.291, "mean_absolute_difference_as_percent_of_the_mean_size": 24.4, "mean_absolute_difference_in_changes_between_members_as_percent_of_their_mean_size": 24.5}, "LDA against r²SCAN+rVV10": {"on_each_member's_sign": {"agree": 3, "disagree": 0}, "on_each_pair's_order": {"agree": 3, "disagree": 0}, "mean_difference": -0.107, "mean_absolute_difference_as_percent_of_the_mean_size": 8.9, "mean_absolute_difference_in_changes_between_members_as_percent_of_their_mean_size": 24.5}, "one-shot HSE06 against r²SCAN+rVV10": {"on_each_member's_sign": {"agree": 3, "disagree": 0}, "on_each_pair's_order": {"agree": 3, "disagree": 0}, "mean_difference": -0.326, "mean_absolute_difference_as_percent_of_the_mean_size": 27.4, "mean_absolute_difference_in_changes_between_members_as_percent_of_their_mean_size": 35.0}, "HSE06 against r²SCAN+rVV10": {"on_each_member's_sign": {"agree": 3, "disagree": 0}, "on_each_pair's_order": {"agree": 3, "disagree": 0}, "mean_difference": -0.33, "mean_absolute_difference_as_percent_of_the_mean_size": 27.7, "mean_absolute_difference_in_changes_between_members_as_percent_of_their_mean_size": 36.4}}}, {"quantity": "the film's energy over the compound's usual crystal, against free HF and H2O at 0 K, in meV per cation", "methods_and_checks": ["Single points, in VASP unless another code is named, on r²SCAN+rVV10 structures that the learned potential PET-MAD searched, at 0 K with static nuclei. One-shot HSE06 is HSE06's energy and levels on r²SCAN+rVV10's orbitals, without self-consistency. It hasn't been checked against measurements. A search with twice the effort, from another seed, found a lower form, by over 0.02 J/m², in 3 of 34 films with an ending or moved ions that keep their phase. The largest gain was 0.09 J/m², or 8% of their mean surface energy. The records give the forms so found, but a film with no such start may have missed as much."], "members": [{"member": "HfO2", "note": "The bare film that its change counts from is only metastable, 0.52 J/m² over one that has left the phase, in r²SCAN+rVV10.", "r²SCAN+rVV10": 534.4, "r²SCAN": 456.3, "PBEsol": 430.0, "LDA": 489.9, "one-shot HSE06": 425.5, "HSE06": 424.1}, {"member": "ZrO2", "note": "The bare film that its change counts from is only metastable, 0.50 J/m² over one that has left the phase, in r²SCAN+rVV10.", "r²SCAN+rVV10": 477.3, "r²SCAN": 403.7, "PBEsol": 386.9, "LDA": 447.1, "one-shot HSE06": 385.7, "HSE06": 384.9}, {"member": "Hf0.5Zr0.5O2", "note": "The bare film that its change counts from lies on another cut of the crystal, so that change includes rearranging the film from one cut to the other. The bare film that its change counts from is only metastable, 0.51 J/m² over one that has left the phase, in r²SCAN+rVV10.", "r²SCAN+rVV10": 501.2, "r²SCAN": 425.3, "PBEsol": 404.8, "LDA": 464.6, "one-shot HSE06": 401.8, "HSE06": 401.0}], "agreement": {"margin": 3.0, "all methods": {"on_each_member's_sign": {"agree": 3, "disagree": 0}, "on_each_pair's_order": {"agree": 3, "disagree": 0}}, "r²SCAN against r²SCAN+rVV10": {"on_each_member's_sign": {"agree": 3, "disagree": 0}, "on_each_pair's_order": {"agree": 3, "disagree": 0}, "mean_difference": -75.9, "mean_absolute_difference_as_percent_of_the_mean_size": 15.0, "mean_absolute_difference_in_changes_between_members_as_percent_of_their_mean_size": 7.9}, "PBEsol against r²SCAN+rVV10": {"on_each_member's_sign": {"agree": 3, "disagree": 0}, "on_each_pair's_order": {"agree": 3, "disagree": 0}, "mean_difference": -97.1, "mean_absolute_difference_as_percent_of_the_mean_size": 19.2, "mean_absolute_difference_in_changes_between_members_as_percent_of_their_mean_size": 24.5}, "LDA against r²SCAN+rVV10": {"on_each_member's_sign": {"agree": 3, "disagree": 0}, "on_each_pair's_order": {"agree": 3, "disagree": 0}, "mean_difference": -37.1, "mean_absolute_difference_as_percent_of_the_mean_size": 7.4, "mean_absolute_difference_in_changes_between_members_as_percent_of_their_mean_size": 25.0}, "one-shot HSE06 against r²SCAN+rVV10": {"on_each_member's_sign": {"agree": 3, "disagree": 0}, "on_each_pair's_order": {"agree": 3, "disagree": 0}, "mean_difference": -100.0, "mean_absolute_difference_as_percent_of_the_mean_size": 19.8, "mean_absolute_difference_in_changes_between_members_as_percent_of_their_mean_size": 30.3}, "HSE06 against r²SCAN+rVV10": {"on_each_member's_sign": {"agree": 3, "disagree": 0}, "on_each_pair's_order": {"agree": 3, "disagree": 0}, "mean_difference": -101.0, "mean_absolute_difference_as_percent_of_the_mean_size": 20.0, "mean_absolute_difference_in_changes_between_members_as_percent_of_their_mean_size": 31.3}}}, {"quantity": "the film's gap, in eV", "methods_and_checks": ["Single points, in VASP unless another code is named, on r²SCAN+rVV10 structures that the learned potential PET-MAD searched, at 0 K with static nuclei. One-shot HSE06 is HSE06's energy and levels on r²SCAN+rVV10's orbitals, without self-consistency. The crystals' ionisation energies in HSE06, one-shot or self-consistent, against 9 from photoemission on oxides and GaN: 7% off on average (our mark is 10%), and 3 are too large in size; the changes between them are 71% off (mark 50%), and 24 of 27 go the right way. This missed our marks. A search with twice the effort, from another seed, found a lower form, by over 0.02 J/m², in 3 of 34 films with an ending or moved ions that keep their phase. The largest gain was 0.09 J/m², or 8% of their mean surface energy. The records give the forms so found, but a film with no such start may have missed as much. One-shot gaps are wider than self-consistent ones by 10% in TiO2, 32% in CeO2, and within 5% of them in our other compounds that had both."], "members": [{"member": "HfO2", "note": "The bare film that its change counts from is only metastable, 0.52 J/m² over one that has left the phase, in r²SCAN+rVV10.", "r²SCAN+rVV10": 4.32, "one-shot HSE06": 5.55, "HSE06": 5.35}, {"member": "ZrO2", "note": "The bare film that its change counts from is only metastable, 0.50 J/m² over one that has left the phase, in r²SCAN+rVV10.", "r²SCAN+rVV10": 3.98, "one-shot HSE06": 5.18, "HSE06": 5.01}, {"member": "Hf0.5Zr0.5O2", "note": "The bare film that its change counts from lies on another cut of the crystal, so that change includes rearranging the film from one cut to the other. The bare film that its change counts from is only metastable, 0.51 J/m² over one that has left the phase, in r²SCAN+rVV10.", "r²SCAN+rVV10": 4.18, "one-shot HSE06": 5.4, "HSE06": 5.23}], "agreement": {"margin": 0.05, "all methods": {"on_each_member's_sign": {"agree": 3, "disagree": 0}, "on_each_pair's_order": {"agree": 3, "disagree": 0}}, "one-shot HSE06 against r²SCAN+rVV10": {"on_each_member's_sign": {"agree": 3, "disagree": 0}, "on_each_pair's_order": {"agree": 3, "disagree": 0}, "mean_difference": 1.22, "mean_absolute_difference_as_percent_of_the_mean_size": 29.2, "mean_absolute_difference_in_changes_between_members_as_percent_of_their_mean_size": 8.8}, "HSE06 against r²SCAN+rVV10": {"on_each_member's_sign": {"agree": 3, "disagree": 0}, "on_each_pair's_order": {"agree": 3, "disagree": 0}, "mean_difference": 1.04, "mean_absolute_difference_as_percent_of_the_mean_size": 24.9, "mean_absolute_difference_in_changes_between_members_as_percent_of_their_mean_size": 5.9}}}, {"quantity": "the crystal's ionisation energy through the film's faces, as their mean, in eV", "methods_and_checks": ["Single points, in VASP unless another code is named, on r²SCAN+rVV10 structures that the learned potential PET-MAD searched, at 0 K with static nuclei. One-shot HSE06 is HSE06's energy and levels on r²SCAN+rVV10's orbitals, without self-consistency. The crystals' ionisation energies in HSE06, one-shot or self-consistent, against 9 from photoemission on oxides and GaN: 7% off on average (our mark is 10%), and 3 are too large in size; the changes between them are 71% off (mark 50%), and 24 of 27 go the right way. This missed our marks. A search with twice the effort, from another seed, found a lower form, by over 0.02 J/m², in 3 of 34 films with an ending or moved ions that keep their phase. The largest gain was 0.09 J/m², or 8% of their mean surface energy. The records give the forms so found, but a film with no such start may have missed as much. One-shot gaps are wider than self-consistent ones by 10% in TiO2, 32% in CeO2, and within 5% of them in our other compounds that had both."], "members": [{"member": "HfO2", "note": "The bare film that its change counts from is only metastable, 0.52 J/m² over one that has left the phase, in r²SCAN+rVV10.", "r²SCAN+rVV10": 7.71, "one-shot HSE06": 8.46, "HSE06": 8.47}, {"member": "ZrO2", "note": "The bare film that its change counts from is only metastable, 0.50 J/m² over one that has left the phase, in r²SCAN+rVV10.", "r²SCAN+rVV10": 7.53, "one-shot HSE06": 8.28, "HSE06": 8.3}, {"member": "Hf0.5Zr0.5O2", "note": "The bare film that its change counts from lies on another cut of the crystal, so that change includes rearranging the film from one cut to the other. The bare film that its change counts from is only metastable, 0.51 J/m² over one that has left the phase, in r²SCAN+rVV10.", "r²SCAN+rVV10": 7.63, "one-shot HSE06": 8.39, "HSE06": 8.39}], "agreement": {"margin": 0.05, "all methods": {"on_each_member's_sign": {"agree": 3, "disagree": 0}, "on_each_pair's_order": {"agree": 3, "disagree": 0}}, "one-shot HSE06 against r²SCAN+rVV10": {"on_each_member's_sign": {"agree": 3, "disagree": 0}, "on_each_pair's_order": {"agree": 3, "disagree": 0}, "mean_difference": 0.753, "mean_absolute_difference_as_percent_of_the_mean_size": 9.9, "mean_absolute_difference_in_changes_between_members_as_percent_of_their_mean_size": 5.6}, "HSE06 against r²SCAN+rVV10": {"on_each_member's_sign": {"agree": 3, "disagree": 0}, "on_each_pair's_order": {"agree": 3, "disagree": 0}, "mean_difference": 0.763, "mean_absolute_difference_as_percent_of_the_mean_size": 10.0, "mean_absolute_difference_in_changes_between_members_as_percent_of_their_mean_size": 5.6}}}, {"quantity": "the energy of the change from the bare film, against free HF and H2O at 0 K, in eV for each pair of charges", "methods_and_checks": ["Single points, in VASP unless another code is named, on r²SCAN+rVV10 structures that the learned potential PET-MAD searched, at 0 K with static nuclei. One-shot HSE06 is HSE06's energy and levels on r²SCAN+rVV10's orbitals, without self-consistency. It hasn't been checked against measurements. A search with twice the effort, from another seed, found a lower form, by over 0.02 J/m², in 3 of 34 films with an ending or moved ions that keep their phase. The largest gain was 0.09 J/m², or 8% of their mean surface energy. The records give the forms so found, but a film with no such start may have missed as much."], "members": [{"member": "HfO2", "note": "The bare film that its change counts from is only metastable, 0.52 J/m² over one that has left the phase, in r²SCAN+rVV10.", "r²SCAN+rVV10": -4.453, "r²SCAN": -4.359, "PBEsol": -4.087, "LDA": -4.396, "one-shot HSE06": -4.112, "HSE06": -4.102}, {"member": "ZrO2", "note": "The bare film that its change counts from is only metastable, 0.50 J/m² over one that has left the phase, in r²SCAN+rVV10.", "r²SCAN+rVV10": -4.175, "r²SCAN": -4.091, "PBEsol": -3.846, "LDA": -4.157, "one-shot HSE06": -3.898, "HSE06": -3.906}, {"member": "Hf0.5Zr0.5O2", "note": "The bare film that its change counts from lies on another cut of the crystal, so that change includes rearranging the film from one cut to the other. The bare film that its change counts from is only metastable, 0.51 J/m² over one that has left the phase, in r²SCAN+rVV10.", "r²SCAN+rVV10": -4.331, "r²SCAN": -4.251, "PBEsol": -3.996, "LDA": -4.309, "one-shot HSE06": -4.065, "HSE06": -4.052}], "agreement": {"margin": 0.03, "all methods": {"on_each_member's_sign": {"agree": 3, "disagree": 0}, "on_each_pair's_order": {"agree": 3, "disagree": 0}}, "r²SCAN against r²SCAN+rVV10": {"on_each_member's_sign": {"agree": 3, "disagree": 0}, "on_each_pair's_order": {"agree": 3, "disagree": 0}, "mean_difference": 0.086, "mean_absolute_difference_as_percent_of_the_mean_size": 2.0, "mean_absolute_difference_in_changes_between_members_as_percent_of_their_mean_size": 5.0}, "PBEsol against r²SCAN+rVV10": {"on_each_member's_sign": {"agree": 3, "disagree": 0}, "on_each_pair's_order": {"agree": 3, "disagree": 0}, "mean_difference": 0.343, "mean_absolute_difference_as_percent_of_the_mean_size": 7.9, "mean_absolute_difference_in_changes_between_members_as_percent_of_their_mean_size": 13.3}, "LDA against r²SCAN+rVV10": {"on_each_member's_sign": {"agree": 3, "disagree": 0}, "on_each_pair's_order": {"agree": 3, "disagree": 0}, "mean_difference": 0.0323, "mean_absolute_difference_as_percent_of_the_mean_size": 0.7, "mean_absolute_difference_in_changes_between_members_as_percent_of_their_mean_size": 14.0}, "one-shot HSE06 against r²SCAN+rVV10": {"on_each_member's_sign": {"agree": 3, "disagree": 0}, "on_each_pair's_order": {"agree": 3, "disagree": 0}, "mean_difference": 0.295, "mean_absolute_difference_as_percent_of_the_mean_size": 6.8, "mean_absolute_difference_in_changes_between_members_as_percent_of_their_mean_size": 27.0}, "HSE06 against r²SCAN+rVV10": {"on_each_member's_sign": {"agree": 3, "disagree": 0}, "on_each_pair's_order": {"agree": 3, "disagree": 0}, "mean_difference": 0.3, "mean_absolute_difference_as_percent_of_the_mean_size": 6.9, "mean_absolute_difference_in_changes_between_members_as_percent_of_their_mean_size": 29.5}}}, {"quantity": "the mean surface stress, in N/m", "methods_and_checks": ["Single points, in VASP unless another code is named, on r²SCAN+rVV10 structures that the learned potential PET-MAD searched, at 0 K with static nuclei. One-shot HSE06 is HSE06's energy and levels on r²SCAN+rVV10's orbitals, without self-consistency. It hasn't been checked against measurements. A search with twice the effort, from another seed, found a lower form, by over 0.02 J/m², in 3 of 34 films with an ending or moved ions that keep their phase. The largest gain was 0.09 J/m², or 8% of their mean surface energy. The records give the forms so found, but a film with no such start may have missed as much."], "members": [{"member": "HfO2", "note": "The bare film that its change counts from is only metastable, 0.52 J/m² over one that has left the phase, in r²SCAN+rVV10.", "r²SCAN+rVV10": 1.8}, {"member": "ZrO2", "note": "The bare film that its change counts from is only metastable, 0.50 J/m² over one that has left the phase, in r²SCAN+rVV10.", "r²SCAN+rVV10": 1.68}, {"member": "Hf0.5Zr0.5O2", "note": "The bare film that its change counts from lies on another cut of the crystal, so that change includes rearranging the film from one cut to the other. The bare film that its change counts from is only metastable, 0.51 J/m² over one that has left the phase, in r²SCAN+rVV10.", "r²SCAN+rVV10": 1.68}]}, {"quantity": "the vacuum's level beside the polarisation's negative face, over that beside its positive one, in eV", "methods_and_checks": ["Single points, in VASP unless another code is named, on r²SCAN+rVV10 structures that the learned potential PET-MAD searched, at 0 K with static nuclei. One-shot HSE06 is HSE06's energy and levels on r²SCAN+rVV10's orbitals, without self-consistency. It hasn't been checked against measurements. A search with twice the effort, from another seed, found a lower form, by over 0.02 J/m², in 3 of 34 films with an ending or moved ions that keep their phase. The largest gain was 0.09 J/m², or 8% of their mean surface energy. The records give the forms so found, but a film with no such start may have missed as much."], "members": [{"member": "HfO2", "note": "The bare film that its change counts from is only metastable, 0.52 J/m² over one that has left the phase, in r²SCAN+rVV10.", "r²SCAN+rVV10": -1.96, "r²SCAN": -1.97, "PBEsol": -1.83, "LDA": -1.8}, {"member": "ZrO2", "note": "The bare film that its change counts from is only metastable, 0.50 J/m² over one that has left the phase, in r²SCAN+rVV10.", "r²SCAN+rVV10": -1.86, "r²SCAN": -1.87, "PBEsol": -1.74, "LDA": -1.73}, {"member": "Hf0.5Zr0.5O2", "note": "The bare film that its change counts from lies on another cut of the crystal, so that change includes rearranging the film from one cut to the other. The bare film that its change counts from is only metastable, 0.51 J/m² over one that has left the phase, in r²SCAN+rVV10.", "r²SCAN+rVV10": -1.93, "r²SCAN": -1.94, "PBEsol": -1.81, "LDA": -1.79}], "agreement": {"margin": 0.05, "all methods": {"on_each_member's_sign": {"agree": 3, "disagree": 0}, "on_each_pair's_order": {"agree": 2, "disagree": 0, "too_close_to_tell": 1}}, "r²SCAN against r²SCAN+rVV10": {"on_each_member's_sign": {"agree": 3, "disagree": 0}, "on_each_pair's_order": {"agree": 2, "disagree": 0, "too_close_to_tell": 1}, "mean_difference": -0.01, "mean_absolute_difference_as_percent_of_the_mean_size": 0.5, "mean_absolute_difference_in_changes_between_members_as_percent_of_their_mean_size": 0.0}, "PBEsol against r²SCAN+rVV10": {"on_each_member's_sign": {"agree": 3, "disagree": 0}, "on_each_pair's_order": {"agree": 2, "disagree": 0, "too_close_to_tell": 1}, "mean_difference": 0.123, "mean_absolute_difference_as_percent_of_the_mean_size": 6.4, "mean_absolute_difference_in_changes_between_members_as_percent_of_their_mean_size": 10.0}, "LDA against r²SCAN+rVV10": {"on_each_member's_sign": {"agree": 3, "disagree": 0}, "on_each_pair's_order": {"agree": 2, "disagree": 0, "too_close_to_tell": 1}, "mean_difference": 0.143, "mean_absolute_difference_as_percent_of_the_mean_size": 7.5, "mean_absolute_difference_in_changes_between_members_as_percent_of_their_mean_size": 30.0}}}, {"quantity": "the polar shift in the film's middle, as a percentage of the crystal's", "methods_and_checks": ["Single points, in VASP unless another code is named, on r²SCAN+rVV10 structures that the learned potential PET-MAD searched, at 0 K with static nuclei. One-shot HSE06 is HSE06's energy and levels on r²SCAN+rVV10's orbitals, without self-consistency. It hasn't been checked against measurements. A search with twice the effort, from another seed, found a lower form, by over 0.02 J/m², in 3 of 34 films with an ending or moved ions that keep their phase. The largest gain was 0.09 J/m², or 8% of their mean surface energy. The records give the forms so found, but a film with no such start may have missed as much."], "members": [{"member": "HfO2", "note": "The bare film that its change counts from is only metastable, 0.52 J/m² over one that has left the phase, in r²SCAN+rVV10.", "r²SCAN+rVV10": 108.0}, {"member": "ZrO2", "note": "The bare film that its change counts from is only metastable, 0.50 J/m² over one that has left the phase, in r²SCAN+rVV10.", "r²SCAN+rVV10": 108.0}, {"member": "Hf0.5Zr0.5O2", "note": "The bare film that its change counts from lies on another cut of the crystal, so that change includes rearranging the film from one cut to the other. The bare film that its change counts from is only metastable, 0.51 J/m² over one that has left the phase, in r²SCAN+rVV10.", "r²SCAN+rVV10": 106.0}]}]}